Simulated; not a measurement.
{"property": "capture of carriers at a defect's level", "host": "orthorhombic Si₂N₂O", "formula": "Si2N2O", "space_group": "Cmc2_1", "defect": "C on a site of N", "symbol": "C_N", "level": "(0/-1)", "series": ["Capture at the levels of C_N in orthorhombic Si₂N₂O", "Capture at the (0/-1) level of C_N in orthorhombic Si₂N₂O, alone and with a neighbouring defect", "Capture at the (0/-1) level of defects on a site of N in orthorhombic Si₂N₂O", "Capture at the (0/-1) level of C on an anion's site, in several hosts"], "method": "Every value is calculated by DFT, and not measured, in our plane-wave PAW DFT code. Each is under its method's name: the screened hybrid HSE06; DD-r²SCAN, which is r²SCAN with a share of 1/ε∞ = 0.311 of unscreened exact exchange; the middle-range hybrid HISS; or plain r²SCAN, whose gap is too narrow. The cell has 160 sites, on r²SCAN's lattice, with one mean-value k-point and smooth cutoffs centred on 510 eV (HSE06 and HISS) and 540 eV (DD-r²SCAN and r²SCAN). Each charge's start came from a search of many sites, shapes and spins in r²SCAN and HSE06, on an earlier build. HSE06 relaxed those starts. To find two states that a downhill path joins, one charge's structure is then given the other charge and relaxed. Each method relaxed both states at those spins, and followed each along the line through the minima, with closed shells kept unpolarised. Lower electronic states were searched for at both minima's structures, and not at the other points. The points take a looser SCF tolerance than the default, which moved a test's energy by under 0.2 meV. Where the carrier leaves its orbital on the defect, the difference of the two curves is extended as a straight line. Levels have Kumagai and Oba's correction (Phys. Rev. B 89, 195205), and count from that method's own band edges. The ions beyond the cell are added, as a second vibration that a point charge displaces, to the relaxation energies, Huang–Rhys factors, light, barriers and cross-sections. Cross-sections follow Alkauskas, Yan and Van de Walle (Phys. Rev. B 90, 075202), on each method's anharmonic curves. All take HSE06's electron–phonon coupling with the bands within 26 meV of the edge, uncorrected for the cell's charge, and a point charge's Sommerfeld factor at HSE06's harmonic mean mass. That analysis is by our own code. There is no spin–orbit coupling, dispersion term, vibrational entropy or narrowing of the gap by vibrations.", "lab_check": {"result": "This kind missed most of the marks that were set before it was compared with measurements. Only its levels passed. The figures are HSE06's, mostly for Si, Ge and GaN, and no gate oxide or silicon nitride was checked.", "levels": "Passed in HSE06 and DD-r²SCAN, and missed in the other two. 55 of 57 were found, and missed by 0.13 eV on average (10% of the gap), and by up to 0.67. DD-r²SCAN's missed by 0.13, HISS's by 0.18 and r²SCAN's by 0.28. Differences within a host missed by 0.14 eV, which is 90% of their mean size, though those over 0.2 eV had the right sign in 93% of pairs. The only three in oxides (Ga₂O₃ and ZnO) were all about 0.4 eV too shallow (34 to 71% of their depth). HSE06's gaps of GaN and AlN are 8% too narrow, and the other hybrids' 5 to 16% too wide. Oxides' gaps may be further off.", "relaxation_energies": "Missed. 20 were too large by 0.17 eV on average (53% of the measured mean), as an offset and not a factor, and the other hybrids' were larger still. In GaN about 0.07 eV of that comes from how the measured ones are defined. Changes within a host were good to 28%, and those over 0.1 eV had the right sign in 96% of pairs. Ten phonon energies were 37% too low, largely as they leave out the ions beyond the cell.", "light": "Missed. All 16 energies were too low, by 0.45 eV on average (17%; DD-r²SCAN's missed by 12% and HISS's by 11%) and by up to 1.3 in ZnO, though changes over 0.2 eV within a host all had the right sign. Ten widths in GaN were within 11% on average, but their order was unreliable.", "cross_sections": "Missed badly. 30 of 44 got a value. The 16 that release under three times their relaxation energy were off by a median factor of 10, and by up to 10⁵. The other 14 were off by a median factor of about 6,000, and by up to 10¹⁰ or more, nearly all too low, as were all 7 at attractive centres.", "barriers": "Missed. The cross-sections' own had a value for only 11, which missed by 0.02 eV on average, or as much as their size. Of the 16 classical barriers on the curves, 8 were under 0.1 eV, and the rest were 0.12 to 2.3 eV. So a high barrier or a small cross-section here doesn't show that the real capture is slow."}, "known_error": "A random sample, of 69 levels of 25 defects, was repeated in HSE06 in a cell about twice as large, at one k-point. In gaps over 2 eV the levels moved by 0.3% of the gap on average, the relaxation energies by 1.5% of their mean and the barriers by 5% of theirs. In narrower gaps those were 1.3%, 7% and 27%, the last mostly in a few cases. Cross-sections typically moved under twofold, but at worst by over 10⁵ (in Ge). By the later, fuller set of those repeats, about one in nine distances between the minima, and one in seven Huang–Rhys factors, moved by 10% or more. Searching 26 crossings in all coordinates changed their barriers by about 20% of their mean, and lowered 5 by over 0.1 eV. In a small cell, VASP's HSE06 repeated 172 sums of the two relaxation energies to 0.3% of their mean in the wider gaps, and to 0.5% in the narrower. In one more it ended in another electronic state, and was 55% higher. A barrier that rests on an extended curve is rough. Searching 61 defects again, with three times the random moves, found a lower state at 7 of their 183 stable charges (4%).", "definitions": "Q is the mass-weighted distance along the straight line from the higher charge's minimum (x = 0) to the lower's (x = 1). A charge's relaxation energy is its energy at the other's structure above its own minimum. Its phonon energy is from the cell's curvature along Q about that minimum, and its Huang–Rhys factor counts the phonons in its relaxation. A barrier on the curves is the least classical energy at which the two states meet, with the carrier at its band's edge. Tunnelling or a crossing off the line can make a real activation energy far lower, and a repulsive centre's field adds to it. Marcus's is (released − λ)²/4λ, for the mean relaxation energy λ, where the two are within twofold. A capture is inverted if it releases more than the final charge's relaxation energy. Light's energies are vertical ones, between the level and that band's edge. They're given where they lie in the gap and both charges keep the carrier on the defect, and don't show that it glows. A width is at half height, for a Gaussian. It takes one vibration along the line for all those in the cell, and so is narrower than they would give wherever soft and stiff ones both take part. A cross-section is for direct capture by many phonons alone, into one final structure, and is the coefficient over √(3kT/m), with the density-of-states mass. It leaves out capture through excited or hydrogen-like states, other vibrations, Auger capture and light, so a real one can be far larger. The carrier is taken to be in its band, though many oxides trap holes by themselves. A host's atom between the sites, with an empty site beside it, has sometimes just swung aside by about 1 Å, with its bonds whole. A small v is a vacancy.", "band_gap_eV": {"HSE06": 6.6, "DD-r²SCAN": 8.05, "HISS": 7.43, "r²SCAN": 5.63}, "level_above_valence_band_eV": {"HSE06": 2.66, "DD-r²SCAN": 3.65, "HISS": 3.27, "r²SCAN": 2.06}, "distance_between_the_minima_u½Å": {"HSE06": 1.2, "DD-r²SCAN": 1.15, "HISS": 1.15, "r²SCAN": 1.2}, "longest_move_of_an_atom_Å": {"HSE06": 0.12, "DD-r²SCAN": 0.11, "HISS": 0.11, "r²SCAN": 0.12}, "part_of_each_relaxation_energy_from_ions_beyond_the_cell_eV": 0.24, "states": [{"charge": 0, "net_spin_μB": 1, "structure_in_HSE06": "One C lies on a 3-fold site of N, with 3 Si at 1.80 to 1.81 Å.", "relaxation_energy_eV": {"HSE06": 0.96, "DD-r²SCAN": 1.01, "HISS": 1.02, "r²SCAN": 0.92}, "phonon_energy_meV": {"HSE06": 64, "DD-r²SCAN": 68, "HISS": 69, "r²SCAN": 62}, "Huang_Rhys_factor": {"HSE06": 13.0, "DD-r²SCAN": 13.0, "HISS": 13.0, "r²SCAN": 13.0}}, {"charge": -1, "net_spin_μB": 0, "structure_in_HSE06": "One C lies on a 3-fold site of N, with 3 Si at 1.74 Å.", "relaxation_energy_eV": {"HSE06": 0.98, "DD-r²SCAN": 1.02, "HISS": 1.02, "r²SCAN": 0.95}, "phonon_energy_meV": {"HSE06": 67, "DD-r²SCAN": 71, "HISS": 72, "r²SCAN": 65}, "Huang_Rhys_factor": {"HSE06": 13.0, "DD-r²SCAN": 13.0, "HISS": 13.0, "r²SCAN": 13.0}}], "electron_capture": {"reaction": "C_N(0) + e⁻ → C_N(-1)", "centre": "neutral", "energy_released_eV": {"HSE06": 3.93, "DD-r²SCAN": 4.4, "HISS": 4.16, "r²SCAN": 3.56}, "barrier_on_the_curves_eV": {"DD-r²SCAN": "over 2.5", "HISS": "over 2.5"}, "Marcus's_barrier_eV": {"HSE06": 2.27, "DD-r²SCAN": "over 2.5", "HISS": 2.41, "r²SCAN": 1.85}, "emitted_light_eV": {"HSE06": 2.96, "DD-r²SCAN": 3.38, "HISS": 3.13, "r²SCAN": 2.62}, "its_width_at_0_K_eV": {"HSE06": 0.66, "DD-r²SCAN": 0.68, "HISS": 0.69, "r²SCAN": 0.65}, "absorbed_light_that_frees_the_carrier_eV": {"HSE06": 4.89, "DD-r²SCAN": 5.41, "HISS": 5.17, "r²SCAN": 4.48}, "doubts_on_the_cross_section": "In HSE06 the capture releases over three times its relaxation energy, where one vibration gives far too little, and other routes usually take over.", "direct_multiphonon_cross_section_at_300_K_cm²": {"HSE06": "under 1e-24", "DD-r²SCAN": "under 1e-24", "HISS": "under 1e-24", "r²SCAN": "under 1e-24"}, "in_HSE06": {"coupling_eV_per_u½Å": 0.025, "coupling_taken_at": "C_N(-1)", "Sommerfeld_factor_at_300_K": 1.0}}, "hole_capture": {"reaction": "C_N(-1) + h⁺ → C_N(0)", "centre": "attractive", "energy_released_eV": {"HSE06": 2.66, "DD-r²SCAN": 3.65, "HISS": 3.27, "r²SCAN": 2.06}, "barrier_rests_on_an_extended_curve_in": "r²SCAN", "Marcus's_barrier_eV": {"HSE06": 0.74, "DD-r²SCAN": 1.72, "HISS": 1.24, "r²SCAN": 0.34}, "emitted_light_eV": {"HSE06": 1.7, "DD-r²SCAN": 2.64, "HISS": 2.26, "r²SCAN": 1.15}, "its_width_at_0_K_eV": {"HSE06": 0.65, "DD-r²SCAN": 0.69, "HISS": 0.69, "r²SCAN": 0.63}, "absorbed_light_that_frees_the_carrier_eV": {"HSE06": 3.64, "DD-r²SCAN": 4.66, "HISS": 4.3, "r²SCAN": 3.01}, "doubts_on_the_cross_section": "An attractive centre often captures much faster through its hydrogen-like states.", "direct_multiphonon_cross_section_at_300_K_cm²": {"HSE06": 4.9e-18, "DD-r²SCAN": 9.4e-23, "HISS": 1.9e-20, "r²SCAN": 9.5e-16}, "its_range_among_the_hybrids_in_decades": 4.7, "in_HSE06": {"coupling_eV_per_u½Å": 0.042, "coupling_taken_at": "C_N(0)", "Sommerfeld_factor_at_300_K": 41.0, "coefficient_at_300_K_cm³_per_s": 3.8e-11, "cross_section_cm²": {"150 K": 5.9e-18, "450 K": 8.2e-18}, "its_activation_energy_near_300_K_eV": 0.02}}, "agreement_between_methods": {"the_level_lies": {"in the gap's lower half": "HSE06, DD-r²SCAN, HISS and r²SCAN"}, "the_lower_barrier_on_the_curves_is": {"the hole's": "HSE06, DD-r²SCAN, HISS and r²SCAN"}, "the_electron's_capture_is": {"inverted": "HSE06, DD-r²SCAN, HISS and r²SCAN"}, "the_hole's_capture_is": {"inverted": "HSE06, DD-r²SCAN, HISS and r²SCAN"}, "range_of_λ_among_the_hybrids_as_percent_of_its_mean": 5}, "atoms_in_HSE06": {"orbital_that_takes_the_carrier": "By Löwdin's projections at x = 0.5 and one k-point, which can make like atoms differ, it has 72% on C1 (mostly p), and 0% on the half of the atoms that is furthest from the defect.", "bonds_and_near_distances_that_change_most_Å_from_0_to_-1": ["Si3–C1 1.811 → 1.741", "Si2–C1 1.807 → 1.738", "Si1–C1 1.802 → 1.736", "Si1–N1 1.728 → 1.757", "O1–Si3 1.621 → 1.650", "Si2–N2 1.730 → 1.759"], "columns": "atom | place at x = 0, in Å from the defect's middle | move to x = 1, in Å | moments at x = 0 and 1, in μB | Bader charges likewise", "nearest_atoms": ["C1 | 0.00 0.00 0.00 | -0.10 -0.04 -0.03 | 0.62 0.00 | -2.27 -2.90", "Si1 | -0.37 -0.16 1.76 | -0.01 0.00 -0.07 | 0.07 0.00 | 3.19 3.16", "Si2 | 0.99 -1.29 -0.78 | -0.06 0.06 0.04 | 0.07 0.00 | 3.19 3.17", "Si3 | -0.40 1.58 -0.79 | 0.01 -0.07 0.04 | 0.07 0.00 | 3.19 3.17", "O1 | -1.96 1.93 -0.56 | 0.01 0.08 -0.02 | 0.01 0.00 | -1.69 -1.69", "N1 | 0.04 1.36 2.47 | -0.01 -0.01 0.00 | 0.01 0.00 | -2.39 -2.40", "O2 | -1.94 -0.48 2.00 | -0.01 0.02 0.12 | 0.02 0.00 | -1.69 -1.70", "N2 | 0.61 -2.79 0.00 | 0.03 -0.02 -0.01 | 0.01 0.00 | -2.39 -2.39"]}, "curves_in_HSE06": {"columns": "x | Q in u½Å | the cell's energy in eV above its own minimum, of C_N(0) | of C_N(-1). Brackets mark a point that the curve leaves out, as one charge's electrons are changing their state there or before it, and a dash one that wasn't obtained.", "points": ["-1.44 | -1.73 | 1.392 | 4.080", "-0.93 | -1.12 | 0.594 | 2.626", "-0.44 | -0.53 | 0.137 | 1.501", "0.00 | 0.00 | 0.000 | 0.734", "0.25 | 0.30 | 0.044 | 0.417", "0.50 | 0.60 | 0.178 | 0.187", "0.75 | 0.90 | 0.403 | 0.047", "1.00 | 1.20 | 0.719 | 0.000", "1.43 | 1.71 | 1.478 | 0.144", "1.88 | 2.25 | 2.535 | 0.604", "2.33 | 2.79 | (3.742) | 1.403", "2.80 | 3.36 | – | 2.601"]}, "host_crystal": {"primitive_cell_Å": ["0.0000 0.0000 4.8559", "4.4423 2.7505 0.0000", "-4.4423 2.7505 0.0000"], "supercell_matrix": [[-2, 2, 1], [-2, -2, -1], [0, -2, 1]], "nearest_image_Å": 13.5, "means_over_directions_in_r²SCAN": {"optical_permittivity": 3.21, "static_permittivity": 5.98, "mean_longitudinal_optical_phonon_meV": 130}, "masses_of_one_band_and_valley_in_HSE06": {"electron": {"density_of_states": 0.46, "harmonic_mean": 0.46}, "hole": {"density_of_states": 2.3, "harmonic_mean": 2.3}}}, "run_times": ["HSE06 relaxation and search for lower electronic states in our DFT code, 3 runs (160 atoms): 16 to 18 s each on one H100.", "HSE06 in our DFT code: both charges' relaxations, the points of both curves, and the searches for lower electronic states (160 atoms): 130 s on one H100.", "HSE06 relaxation of the perfect supercell, and band edges in the primitive cell, in our DFT code (160 atoms): 15 s on one H200.", "HSE06 electron–phonon couplings with the band edges in our DFT code (160 atoms): 115 s on one H100.", "DD-r²SCAN in our DFT code: both charges' relaxations, the points of both curves, and the searches for lower electronic states (160 atoms): 191 s on one H100.", "DD-r²SCAN relaxation of the perfect supercell, and band edges in the primitive cell, in our DFT code (160 atoms): 26 s on one H200.", "HISS in our DFT code: both charges' relaxations, the points of both curves, and the searches for lower electronic states (160 atoms): 185 s on one H100.", "HISS relaxation of the perfect supercell, and band edges in the primitive cell, in our DFT code (160 atoms): 36 s on one H200.", "r²SCAN in our DFT code: both charges' relaxations, the points of both curves, and the searches for lower electronic states (160 atoms): 518 s on 32 vCPUs (AMD EPYC 9755).", "r²SCAN relaxation of the perfect supercell, and band edges in the primitive cell, in our DFT code (160 atoms): 18 s on 32 vCPUs (AMD EPYC)."]}